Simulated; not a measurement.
{"formula": "Y2Pt9Sn", "space_group": "P4/mmm", "property": "Bader charges", "method": {"name": "r²SCAN, with Bader's analysis of the density", "program": "our DFT code", "known_error": "In our tests on over 100 crystals, our DFT code's and VASP's mean charges of an element differed by 0.01 e in the median, and by about 0.3 e at most, in perchlorates, where our DFT code's match a calculation with all the electrons."}, "notes": ["Sites are numbered by element in the order of the structure's list, and are given only where an element's atoms differ by 0.05 e or more.", "A Bader charge is not an oxidation state: in a salt it's usually smaller, and in an alloy it also counts how the atoms share the space.", "Our own script averages the atoms' charges, and gives any maximum of the density on a bond between two like atoms of a non-metal or metalloid to those atoms.", "Electrons between the atoms, as in an electride, count as an atom's unless the density has a maximum there.", "The values leave out spin–orbit coupling."], "structure": {"cell": {"a": 4.078, "c": 12.188}, "sites": [["Y", "2g", 0, 0, 0.3325], ["Pt", "1c", 0.5, 0.5, 0], ["Pt", "2e", 0, 0.5, 0.5], ["Pt", "2h", 0.5, 0.5, 0.3291], ["Pt", "4i", 0, 0.5, 0.1611], ["Sn", "1a", 0, 0, 0]], "relaxed_in": "r²SCAN", "starting_structure": "a calculated one from the Alexandria database"}, "values": {"mean_charges_e": {"Y": 1.8, "Pt": -0.54, "Sn": 1.24}, "charges_of_unlike_sites_e": {"Pt1": -0.4, "Pt2": -0.61, "Pt3": -0.6, "Pt4": -0.51}, "mean_basin_volumes_Å3": {"Y": 12.1, "Pt": 18.3, "Sn": 13.6}}, "ground_state": {"method": "r²SCAN", "program": "our DFT code", "energy_above_hull_meV_per_atom": 0, "magnetic_order": "none"}, "run_times": {"this_property": ["Our DFT code, r²SCAN single point with Bader charges (12 atoms, 432 k-points): 40 s on 4 vCPUs (Intel Xeon)."]}}